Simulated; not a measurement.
{"property": "adsorption energy", "adsorbate": "H2S", "adsorbate_name": "hydrogen sulfide", "adsorbate_formula": "H2S", "surface": "bare MgO(100)", "series": ["Adsorption of the hydrides of Si, P, S and Cl on bare MgO(100), changing the element", "Adsorption of H2S on bare oxides, changing the oxide"], "definition": "The energy of the slab with one adsorbate, less those of the relaxed clean slab and the free adsorbate, so that a negative one means binding. It has no zero-point, thermal or spin–orbit term.", "method": "Plane-wave PAW DFT, with a dipole correction and Gaussian smearing of 0.01 eV, extrapolated to none. r²SCAN+rVV10 relaxed the slabs at a cutoff of 570 eV with the Γ point. rev-vdW-DF2, RPBE-D3, HSE06-D3 and ωB97M-V are self-consistent single points on those structures, at 510 eV (570 for ωB97M-V). D3 is the dftd3 library's, with zero damping for RPBE and Becke–Johnson damping for HSE06. The free adsorbate is in a box, at Γ. The DFT code's cutoffs are the middle of a smooth edge, and its single points have its search for lower electronic states. The slab's runs have no spin, and that with the adsorbate was tested for a magnetic state.", "slab": "The slab was cut from the bulk crystal, with 3 planes, of which the lowest is held. Its back is bare and relaxed. Its cell has 48 Mg and 48 O, and one adsorbate on one side, which is 0.71 per nm².", "search": "The learned potential PET-MAD with D3 proposed poses from 80 starts and 24 further moves, and a second search proposed other sites for a product. DFT took a few steps in 10 trials, and went on to relax 5. The search was for the whole molecule, and didn't look for its reactions, whose products may lie much lower. Starts were put in contact, so a barrier may lie between the gas and a structure here.", "known_errors": "Against 25 measured energies of small molecules on bare MgO, TiO₂ and ZnO, r²SCAN+rVV10 passed our check. It missed them by 0.12 eV on average (20% of their mean), always binding too strongly, and changes between like cases by 0.08 eV (23%). The other methods' errors in the energies were 9% in rev-vdW-DF2, 17% in RPBE-D3, 24% in HSE06-D3 and 19% in ωB97M-V. None of those adsorbates had S, so this case counts as unchecked. In 76 adsorptions of molecules on silicon and, less often, its oxide and nitride, mostly weak ones, the mean differences from our values corrected to CCSD(T) were 8% (0.05 eV) for r²SCAN+rVV10, 10% for rev-vdW-DF2, 12% for ωB97M-V, 15% for RPBE-D3 and 17% for HSE06-D3. In 70 random cases, two searches that were at least as thorough as this one differed by over 0.05 eV in five (by up to 1.2 eV, or about 50%), and in a sixth only one of them found a minimum with the molecule whole. So a lower structure is missed in a few per cent or more. In 25 cases, 1.3 to 2 times the area moved the energy by 0.02 eV on average (1%), and 0.19 at most. In 27 cases on nine crystalline faces, a slab half as thick again moved it by 0.01 eV on average (1%) and 0.08 at most, but on rutile TiO₂(110) the thickness moved it by up to 0.3 eV (12%).", "adsorption_energy_eV": {"r²SCAN+rVV10": -0.39, "rev-vdW-DF2": -0.31, "RPBE-D3": -0.41, "HSE06-D3": -0.49, "ωB97M-V": -0.28}, "agreement": "The 5 functionals agree on the sign. They span 0.21 eV, or 54% of r²SCAN+rVV10's value.", "lower_product_from_another_start": {"about": "So in r²SCAN+rVV10 the whole adsorbate is at best metastable. The barrier to this wasn't calculated and may be high, and other products may lie lower.", "binding": "It is split into SH (bonded to the surface's Mg) and H (bonded to the surface's O). Within the adsorbate 1 S–H bond opened.", "energy_from_the_same_zero_eV": {"r²SCAN+rVV10": -0.65, "rev-vdW-DF2": -0.46, "RPBE-D3": -0.62, "HSE06-D3": -0.82, "ωB97M-V": -0.55}}, "in_r²SCAN+rVV10": {"geometry": {"about": "A bond here is a distance within 0.4 Å of the sum of two covalent radii, or 0.3 Å with H.", "binding": "Its S is bonded to 1 Mg of the surface. It donates 1 hydrogen bond.", "bonds_to_the_surface": {"adsorbate S (which had bonds to 2 H) to surface Mg (which had bonds to 5 O)": {"ang": [2.85], "bond_index_ICOBI": [0.1]}}, "hydrogen_bonds_ang": [{"adsorbate S–H···O": 1.72}], "height_of_its_lowest_S_over_the_outermost_Mg_and_O_ang": 2.79, "its_most_changed_bonds_free_and_adsorbed_ang": {"S–H": [[1.341, 1.411], [1.341, 1.343]]}, "angles_free_and_adsorbed_deg": {"at its bonded S": [[91.9], [92.2]]}, "largest_move_in_the_slab_but_for_H_ang": {"Mg": 0.08}, "shortest_distance_to_its_periodic_images_ang": 10.53}, "parts_of_the_energy_eV": {"straining_the_slab": 0.06, "straining_the_adsorbate": 0.06, "joining_the_two_in_those_shapes": -0.51}, "rVV10's_term_within_the_whole_eV": -0.13, "bader_charges_e": {"net_on_the_adsorbate's_atoms": -0.1, "at_its_closest_bonds_before_and_after": {"adsorbate S (which had bonds to 2 H)": [0.06, -0.23], "surface Mg (which had bonds to 5 O)": [1.74, 1.75]}}, "dipole_of_the_free_adsorbate_debye": 1.01, "shift_of_the_vacuum_level_on_adsorption_eV": 0.24, "vibrations": {"about": "Harmonic and unscaled. The slab is fixed but for atoms bonded to the adsorbate (unless 6.5 or more times as heavy as their partner), so some modes are partly the slab's. The zero-point change is with all of it fixed. The adsorbed list has only modes with over 12% of their kinetic energy on the adsorbate, so it may lack the Mg–S stretching against the surface, in which mostly the slab's lighter atom moves. Modes against the surface are rough, and those under 100 cm⁻¹ aren't listed.", "free_per_cm": [2717, 2702, 1202], "adsorbed_per_cm": [2687, 1893, 1230, 704, 403, 237], "change_of_zero_point_energy_on_adsorption_eV": 0.04}, "other_relaxed_structures": [{"binding": "Its S is near enough to the surface's Mg for a long or partial bond. It donates 2 hydrogen bonds.", "closest_bonds": ["adsorbate S (which had bonds to 2 H) to surface Mg (which had bonds to 5 O), 3.03 Å"], "energy_from_the_same_zero_eV": -0.39}], "structure": {"about": "In Å, from the slab's nearest atom, with z along the outward normal.", "cell_ang": [[11.866, 0.0, 0.0], [0.0, 11.866, 0.0], [0.0, 0.0, 21.0]], "adsorbate": ["S -1.11 0.90 2.73", "H -0.12 1.77 2.97", "H -0.43 0.34 1.63"], "nearest_atoms_of_the_slab": ["O 0.00 0.00 0.00", "Mg -1.53 1.54 -0.02", "Mg -1.52 -1.49 -0.09", "Mg 1.48 1.51 -0.09", "O -2.98 0.01 -0.05", "Mg 1.48 -1.48 -0.08", "O -0.01 2.99 -0.05", "O -0.02 -2.95 -0.04", "O 2.95 0.02 -0.04", "Mg -0.02 0.02 -2.16"]}}, "orbital_levels_from_the_vacuum_eV": {"about": "A thin slab's edges differ from a thick crystal's, and may be those of either face. An empty level within 1.2 eV of the vacuum is left out.", "r²SCAN+rVV10": {"clean_slab_over_the_whole_zone": {"highest_filled": -5.45, "lowest_empty": -1.36}, "free_adsorbate": {"highest_filled": -6.54}, "with_the_adsorbate_on_the_mesh": {"highest_filled": -5.69, "lowest_empty": -1.58, "shares_of_those_on_the_adsorbate": [0.0, 0.07]}}, "HSE06": {"clean_slab_over_the_whole_zone": {"highest_filled": -6.1, "lowest_empty": -1.22}, "free_adsorbate": {"highest_filled": -7.17}, "with_the_adsorbate_on_the_mesh": {"highest_filled": -6.35, "lowest_empty": -1.44, "shares_of_those_on_the_adsorbate": [0.0, 0.08]}}}, "runs_below": "They are those on the slab with its adsorbate, and any that ran out of memory. The references' had like inputs, and are left out with their warnings. The first steps were stopped after six on purpose, which the DFT code can call a failure.", "run_times": ["search for poses with the learned potential PET-MAD-S 1.6.0 and D3 (99 atoms): 600 s on 16 vCPUs (AMD EPYC).", "r²SCAN+rVV10 first steps from several poses in the DFT code, 3 runs (99 atoms): 142 to 301 s each on 8 vCPUs (AMD EPYC).", "r²SCAN+rVV10 relaxation, 4 runs (99 atoms): 29 to 135 s each on 8 vCPUs (AMD EPYC).", "relaxations with a learned potential, and not DFT (99 atoms): 16 s on one shared H100.", "r²SCAN+rVV10 forces at displaced structures, for vibrations, in the DFT code (99 atoms): 485 s on 8 vCPUs (AMD EPYC).", "r²SCAN+rVV10 single point, 3 runs (99 atoms): 83 to 164 s each on 8 vCPUs (AMD EPYC).", "rev-vdW-DF2 and RPBE single points, 2 runs (99 atoms): 37 to 41 s each on 8 vCPUs (AMD EPYC).", "HSE06 single point, 2 runs (99 atoms): 14 to 22 s each on one H200.", "ωB97M-V single point, 2 runs (99 atoms): 19 to 21 s each on one H200."]}